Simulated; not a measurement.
{"formula": "Mg4NiCu2", "space_group": "R-3m", "property": "plasma frequency and Fermi velocity", "method": {"name": "r²SCAN", "program": "The DFT code and BoltzTraP2 26.3.1", "known_error": "In our tests on 28 metals, its plasma frequencies missed the measured ones by 13% in the median and were mostly too high, most of all in the magnets Fe and FeSn, at 1.7 and 2.6 times the measured."}, "notes": ["BoltzTraP2 interpolated the bands from 1248 irreducible k-points. The sums over the Fermi surface are at 300 K, without spin–orbit coupling. The plasma frequency is Drude's, unscreened. All electrons are taken to have one mean free path λ, which isn't calculated. Correlations that make electrons heavier are left out."], "values": {"plasma_frequency_eV": 5.67, "rms_fermi_velocity_1e5_m_per_s": 7.12, "resistivity_times_mean_free_path_1e-16_ohm_m2": 11.6, "lowest_plasma_frequency_eV": 4.96, "highest_plasma_frequency_eV": 5.99, "resistivity_times_mean_free_path_along_best_axis_1e-16_ohm_m2": 10.7, "resistivity_times_mean_free_path_along_worst_axis_1e-16_ohm_m2": 13.9}, "structure": {"cell": {"a": 4.356, "c": 21.176}, "sites": [["Mg", "6c", 0, 0, 0.1266], ["Mg", "6c", 0, 0, 0.3779], ["Ni", "3a", 0, 0, 0], ["Cu", "6c", 0, 0, 0.2567]], "relaxed_in": "r²SCAN", "starting_structure": "a calculated one from the Alexandria database"}, "ground_state": {"method": "r²SCAN", "program": "dft", "energy_above_hull_meV_per_atom": 83, "magnetic_order": "none"}, "notes_on_the_results": {"notes": ["The plasma frequency is 5.99 eV in the ab plane and 4.96 along c, with a root mean square of 5.67. On their own k-mesh, these sums have 0.40 states per eV and atom at the Fermi level.", "The resistivity times λ is 10.7 × 10⁻¹⁶ Ω m² in the ab plane and 13.9 along c, with a harmonic mean of 11.6."]}, "run_times": {"this_property": ["r²SCAN single point with band energies, 2 runs (7 atoms, 500 k-points): 12 s (bands at 88 k-points) and 14 s (bands at 213 k-points) on 4 vCPUs (AMD EPYC).", "r²SCAN single point with band energies, 5 runs (7 atoms, 500 k-points): from 5 s (bands at 320 k-points) to 11 s (bands at 1,248 k-points) on 16 vCPUs (AMD EPYC), summing to 38 s.", "BoltzTraP2, band interpolation and Boltzmann transport, 4 runs (7 atoms, 5 bands): from 11 s (88 irreducible k-points) to 24 s (1,248 irreducible k-points) on 4 vCPUs (AMD EPYC), summing to 59 s.", "Together these used 16 vCPU-minutes."]}}